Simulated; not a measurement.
{"formula": "URuS3", "space_group": "Pnma", "property": "band gap", "method": {"name": "HSE06, without phonons or spin–orbit coupling", "program": "dft", "known_error": "We have no test on such magnets, and in our tests on four magnetic dioxides of actinides HSE06 missed the measured gap by 0.3 eV on average."}, "notes": ["Whether the gap is direct is judged in the zone of the magnetic cell, which is twice as large as the crystal's primitive cell and folds its bands.", "Spin–orbit coupling, which is left out, splits a partly filled f shell, and may change this gap markedly.", "The remaining notes are on the crystal's structure and ground state.", "A partly filled 5f shell has several states in r²SCAN, and a calculation can end in one that is up to 0.1 eV per atom above the lowest, with another gap and another ranking of the magnetic orders.", "The ground state's moments on uranium are the spins alone, without the orbital moments that spin–orbit coupling brings. The real moments on uranium, and their order, may be quite different, or they may vanish.", "r²SCAN puts the filled 5f levels of uranium too high and the empty ones too low, so the real gap may be much wider than r²SCAN's.", "r²SCAN can choose the wrong magnetic order, or give one to a crystal that really has none."], "caution": "The crystal's structure or ground state is in some doubt; see the notes after the results.", "structure": {"cell": {"a": 6.942, "b": 8.845, "c": 5.969}, "sites": [["U", "4c", 0.1166, 0.25, 0.4335], ["Ru", "4a", 0, 0, 0], ["S", "4c", 0.4563, 0.25, 0.6456], ["S", "8d", 0.1846, 0.5567, 0.6568]], "relaxed_in": "r²SCAN", "starting_structure": "a calculated one from the Materials Project"}, "values": {"band_gap_eV": 1.56, "gap_type": "indirect", "least_direct_gap_eV": 1.61, "band_gap_with_spin_orbit_eV": null}, "ground_state": {"method": "r²SCAN", "program": "dft", "energy_above_hull_meV_per_atom": 4, "band_gap_eV": 0.39, "band_gap_with_spin_orbit_eV": 0.34, "magnetic_order": "antiferromagnetic"}, "notes_on_the_results": {"notes": ["HSE06 with spin–orbit coupling isn't set up here for magnets. The change that the coupling makes in r²SCAN would leave a gap of 1.52 eV, but what it does to this partly filled shell there needn't hold in HSE06.", "The remaining notes are on the crystal's structure and ground state.", "The ground state's band edges weren't searched for again with spin–orbit coupling, so its gap with that may be too wide."]}, "run_times": {"this_property": ["HSE06 single point with band energies, with its SCF unconverged, 2 runs (40 atoms, 12 k-points, bands at 7 k-points, spin-polarised): 5.7 to 10 min each on 32 vCPUs (AMD EPYC).", "PBEsol+U single point, with its SCF unconverged, 2 runs (40 atoms, 9 k-points, spin-polarised): 6.4 to 8.0 min each on 4 vCPUs (AMD EPYC).", "PBEsol+U single point (40 atoms, 9 k-points, spin-polarised): 8.4 min on 16 vCPUs (AMD EPYC).", "PBEsol+U single point (40 atoms, 9 k-points, spin-polarised): 1.7 min on 4 vCPUs (AMD EPYC).", "PBEsol+U search for the lowest filling of the orbitals (40 atoms, 9 k-points, spin-polarised, light settings): 5.4 min on 16 vCPUs (AMD EPYC).", "HSE06 single point with band energies (40 atoms, 12 k-points, bands at 7 k-points, spin-polarised): 23 min on 32 vCPUs (AMD EPYC).", "Together these used 25 vCPU-hours."]}}